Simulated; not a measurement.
{"material": "amorphous Ga₀.₇La₀.₃O₁.₅ on monolayer WS₂", "family": "amorphous insulators on monolayer channels", "design": {"channel": "WS2", "host": "Ga", "guest": "La", "share": 0.3, "nitrogen": 0}, "what": "one periodic stack of amorphous Ga₀.₇La₀.₃O₁.₅ and monolayer WS₂, with two interfaces", "formula": "Ga35La15W12H8O79S24", "method": "A stack is periodic, with one perfect trigonal prismatic sheet of 12 formula units between the two faces of a film of the insulator. The film was melted and quenched alone by the learned potential PET-MAD, with every mass set to 25 u, and four hydrogens on each face, which extra anions balance (two H₂O in an oxide). Restraints kept it within 21 Å, the anions apart, and each hydrogen on an anion near its face. That potential, with D3's dispersion, laid the sheet on the film and set the stack's height. Then r²SCAN+rVV10 relaxed its atoms for up to about eight steps at Γ, and r²SCAN at one other k-point lined up the sheet and the film's middle by the potentials at their atoms. The insulator's edges are medians over 6 cells of the glass alone, which PET-MAD quenched and r²SCAN relaxed. They are from PBE0 with 1/ε∞ of exact exchange, in one snapshot of PET-MAD's zero-point and 300 K vibrations. The sheet is cut from the 2H crystal, as r²SCAN+rVV10 relaxes that. Its edges are the free sheet's in HSE06, each moved as spin–orbit coupling moves r²SCAN's. The code is our DFT code, but for the crystal, the spin–orbit shifts and the glass's ε∞, which are VASP's.", "check_against_measurements": {"summary": "This method failed its check, against 20 barriers for holes by photoemission on MoS₂ and WS₂ of one or more layers. A change of insulator was 1.31 eV off (root mean square), where 0.5 was allowed and predicting no change gives 1.28. The values were 1.0 eV off, and the worst, one each of TiO₂ and ZnO, 2.5 eV. Three changes of channel on silica were 0.95 eV off, against 0.57. Six conduction edges by internal photoemission were from 0.4 eV too low to 1.4 eV too high. These figures are from before hydrogen was tethered to the anions in the melt. The channel's gap, which the barrier for electrons subtracts, is unchecked, as are the density, the permittivity and the bonds.", "properties": {}}, "caveats": ["The barriers rest on the dipoles of the film's faces, which the potential and the assumed amount of hydrogen set, and the standard errors leave that out. The potential feels no long-range field, and nothing keeps a film unpolarised. So a stack's barriers are for the film's middle, between faces whose own can differ by 2 eV. An insulator that is grown on a sheet may meet it quite differently, and its screening of the sheet's gap isn't included.", "A stack has a gap if r²SCAN gives it over 0.3 eV at its one k-point. The others are averaged in, and the mean is unsound if they are the majority.", "By our own rule, a cell is partly crystallised if its cations' strongest Bragg peak is over half a perfect crystal's. Glassy ones have 0.15 to 0.4 of it, and some lie between.", "The hybrid's gaps of these glasses can miss those of real films by about 2 eV either way. Silica's is 9.9 eV against a measured 8.9 (Afanas'ev and Stesmans, 2000).", "The quick quench leaves defects in some films, such as molecules of water, or silicon with under four anions."], "this_stack": {"electron_barrier_ev": 1.504, "hole_barrier_ev": 1.472, "r2scan_gap_at_one_k_point_ev": 2.217}, "mean_of_all_stacks": {"electron_barrier_ev": 1.283, "hole_barrier_ev": 1.693, "percent_with_a_gap": 100.0}, "partly_crystallised": false, "strongest_bragg_peak_of_the_cations": 0.155, "closest_pair_across_without_hydrogen": {"atoms": "S–O", "angstrom": 2.85}, "hydrogens_on_no_anion": 0, "quench_ps": 15.6, "structure_from_learned_potential": {"lattice_angstrom": [[10.97, 0.0, 0.0], [-5.485, 9.5, 0.0], [0.0, 0.0, 25.912]], "sites_fractional": [["W", 0.1455, 0.6306, 0.0602], ["S", 0.8113, 0.2965, 0.9997], ["S", 0.8133, 0.2978, 0.1206], ["W", 0.3115, 0.9626, 0.0602], ["S", 0.9791, 0.6304, 0.9996], ["S", 0.9791, 0.6325, 0.1204], ["W", 0.1462, 0.1306, 0.06], ["S", 0.8114, 0.7965, 0.9993], ["S", 0.8126, 0.7978, 0.1191], ["W", 0.3109, 0.4621, 0.0611], ["S", 0.9795, 0.1302, 0.999], ["S", 0.9793, 0.1302, 0.12], ["W", 0.4777, 0.7963, 0.061], ["S", 0.1462, 0.464, 0.9997], ["S", 0.1442, 0.4635, 0.1206], ["W", 0.4798, 0.299, 0.0612], ["S", 0.1466, 0.9644, 0.9994], ["S", 0.1452, 0.9637, 0.12], ["W", 0.6465, 0.63, 0.0606], ["S", 0.314, 0.2977, 0.0005], ["S", 0.3115, 0.2962, 0.1213], ["W", 0.8132, 0.964, 0.0596], ["S", 0.4786, 0.6282, 0.0023], ["S", 0.4789, 0.6299, 0.121], ["W", 0.6469, 0.1313, 0.0606], ["S", 0.3129, 0.7965, 0.9996], ["S", 0.3115, 0.797, 0.1208], ["W", 0.8127, 0.4638, 0.0603], ["S", 0.4795, 0.132, 0.0017], ["S", 0.4787, 0.1304, 0.1206], ["W", 0.9794, 0.7976, 0.0595], ["S", 0.6456, 0.4635, 0.0004], ["S", 0.6471, 0.4653, 0.1212], ["W", 0.9784, 0.2967, 0.0597], ["S", 0.6439, 0.9627, 0.0008], ["S", 0.6472, 0.9634, 0.1203], ["Ga", 0.5203, 0.8871, 0.6487], ["Ga", 0.6449, 0.9627, 0.747], ["O", 0.9752, 0.903, 0.496], ["O", 0.1225, 0.9853, 0.3906], ["O", 0.7154, 0.0266, 0.3985], ["O", 0.339, 0.9884, 0.3056], ["La", 0.6457, 0.7041, 0.8312], ["O", 0.3055, 0.0179, 0.7005], ["Ga", 0.3548, 0.8359, 0.7852], ["Ga", 0.0558, 0.5924, 0.3514], ["La", 0.6128, 0.3463, 0.8132], ["O", 0.5461, 0.0205, 0.227], ["O", 0.236, 0.4362, 0.4812], ["Ga", 0.4037, 0.551, 0.6119], ["O", 0.5515, 0.073, 0.6378], ["O", 0.214, 0.1573, 0.7934], ["O", 0.7731, 0.2585, 0.8388], ["Ga", 0.9237, 0.3648, 0.795], ["O", 0.7004, 0.794, 0.5004], ["O", 0.2686, 0.4247, 0.7487], ["O", 0.263, 0.8287, 0.8505], ["O", 0.472, 0.4472, 0.8344], ["O", 0.1638, 0.338, 0.8605], ["O", 0.5501, 0.3368, 0.5064], ["O", 0.8255, 0.4093, 0.7472], ["O", 0.1483, 0.172, 0.6877], ["O", 0.4669, 0.4453, 0.6452], ["O", 0.5275, 0.5993, 0.4285], ["O", 0.9455, 0.8487, 0.2163], ["Ga", 0.1248, 0.5306, 0.6401], ["La", 0.8719, 0.1868, 0.334], ["O", 0.2664, 0.1396, 0.4823], ["O", 0.1905, 0.766, 0.7495], ["O", 0.5698, 0.7572, 0.6212], ["Ga", 0.3414, 0.8232, 0.3259], ["La", 0.621, 0.6982, 0.3466], ["La", 0.8017, 0.8207, 0.6866], ["Ga", 0.474, 0.9058, 0.5407], ["O", 0.7349, 0.5645, 0.6854], ["Ga", 0.1409, 0.9603, 0.4612], ["La", 0.7976, 0.1799, 0.6162], ["La", 0.9978, 0.7234, 0.811], ["O", 0.6333, 0.356, 0.4095], ["La", 0.8461, 0.0822, 0.4763], ["O", 0.1633, 0.8131, 0.4852], ["O", 0.4735, 0.258, 0.2409], ["Ga", 0.3603, 0.0183, 0.6308], ["O", 0.9859, 0.8324, 0.7291], ["O", 0.1176, 0.5761, 0.4187], ["O", 0.035, 0.6325, 0.6615], ["O", 0.2334, 0.3846, 0.5938], ["O", 0.3762, 0.2475, 0.3456], ["O", 0.9818, 0.2248, 0.5454], ["Ga", 0.2918, 0.3475, 0.8129], ["Ga", 0.6394, 0.0815, 0.8562], ["O", 0.144, 0.904, 0.6236], ["O", 0.6348, 0.7572, 0.2327], ["Ga", 0.4136, 0.1581, 0.5235], ["O", 0.7534, 0.2402, 0.4747], ["O", 0.9173, 0.8584, 0.8506], ["O", 0.4554, 0.0293, 0.4984], ["La", 0.2349, 0.5713, 0.8757], ["O", 0.11, 0.095, 0.2874], ["O", 0.8029, 0.7142, 0.5893], ["O", 0.3617, 0.8505, 0.5993], ["Ga", 0.7148, 0.3938, 0.3448], ["O", 0.8198, 0.5679, 0.5021], ["Ga", 0.9356, 0.962, 0.2636], ["O", 0.4729, 0.3037, 0.737], ["Ga", 0.135, 0.4046, 0.541], ["Ga", 0.3826, 0.6222, 0.732], ["La", 0.3972, 0.3577, 0.4291], ["O", 0.4647, 0.829, 0.7174], ["O", 0.9952, 0.2411, 0.4115], ["O", 0.7209, 0.0041, 0.6827], ["La", 0.1245, 0.1332, 0.5978], ["La", 0.0257, 0.7155, 0.5667], ["O", 0.7626, 0.9123, 0.7768], ["Ga", 0.7239, 0.3881, 0.4732], ["Ga", 0.5493, 0.4777, 0.7079], ["O", 0.7941, 0.3951, 0.6209], ["O", 0.896, 0.4255, 0.3424], ["O", 0.8817, 0.9838, 0.6095], ["O", 0.6432, 0.2027, 0.3222], ["O", 0.4871, 0.7183, 0.8933], ["O", 0.6643, 0.9774, 0.5515], ["O", 0.4878, 0.5578, 0.5476], ["O", 0.5167, 0.8475, 0.3099], ["La", 0.5556, 0.0879, 0.4119], ["O", 0.7561, 0.5735, 0.8197], ["O", 0.6453, 0.4978, 0.3164], ["O", 0.9698, 0.2362, 0.7683], ["O", 0.4016, 0.7531, 0.4932], ["O", 0.4215, 0.5139, 0.2814], ["Ga", 0.2287, 0.0708, 0.3291], ["Ga", 0.1317, 0.8318, 0.6943], ["O", 0.0608, 0.7514, 0.3348], ["La", 0.9749, 0.0751, 0.8327], ["Ga", 0.2545, 0.4816, 0.308], ["O", 0.541, 0.0012, 0.7947], ["O", 0.5618, 0.6377, 0.7356], ["O", 0.7372, 0.9987, 0.8817], ["Ga", 0.5034, 0.6593, 0.4908], ["O", 0.2749, 0.4436, 0.3752], ["O", 0.3558, 0.8563, 0.3959], ["O", 0.0154, 0.3518, 0.6666], ["Ga", 0.9618, 0.822, 0.3643], ["Ga", 0.5015, 0.1293, 0.2724], ["O", 0.3658, 0.1599, 0.5898], ["O", 0.3723, 0.6771, 0.7998], ["O", 0.8174, 0.0416, 0.2581], ["Ga", 0.1381, 0.4168, 0.4221], ["Ga", 0.8515, 0.4876, 0.6839], ["O", 0.104, 0.543, 0.5689], ["Ga", 0.1006, 0.2982, 0.7159], ["Ga", 0.8192, 0.7288, 0.4764], ["Ga", 0.4666, 0.3739, 0.2885], ["O", 0.8165, 0.7106, 0.4068], ["Ga", 0.7286, 0.8379, 0.5736], ["Ga", 0.2848, 0.1605, 0.7282], ["O", 0.8518, 0.8674, 0.3248], ["O", 0.3065, 0.5976, 0.6633], ["O", 0.501, 0.112, 0.8825], ["Ga", 0.6289, 0.9143, 0.2515], ["Ga", 0.2585, 0.7426, 0.4499], ["O", 0.0382, 0.5257, 0.8307], ["O", 0.094, 0.3308, 0.2826], ["O", 0.2174, 0.6314, 0.3116], ["La", 0.6389, 0.47, 0.5875], ["H", 0.5439, 0.6715, 0.2332], ["H", 0.1154, 0.2535, 0.2781], ["H", 0.8521, 0.7684, 0.2137], ["H", 0.5714, 0.0607, 0.1927], ["H", 0.3196, 0.9137, 0.8703], ["H", 0.5104, 0.7195, 0.9291], ["H", 0.5046, 0.1313, 0.9191], ["H", 0.7052, 0.96, 0.9158]]}, "structure_after_r2scan": {"lattice_angstrom": [[10.97, 0.0, 0.0], [-5.485, 9.5, 0.0], [0.0, 0.0, 25.912]], "sites_fractional": [["W", 0.0876, 0.5683, 0.0592], ["S", 0.7544, 0.2352, 0.9986], ["S", 0.7555, 0.2367, 0.1199], ["W", 0.2541, 0.9016, 0.0586], ["S", 0.9216, 0.5683, 0.9981], ["S", 0.9212, 0.5698, 0.1195], ["W", 0.0884, 0.0683, 0.0592], ["S", 0.7546, 0.7357, 0.9977], ["S", 0.7543, 0.734, 0.1183], ["W", 0.2532, 0.4005, 0.0598], ["S", 0.9222, 0.0688, 0.9984], ["S", 0.9216, 0.0682, 0.1197], ["W", 0.4212, 0.7352, 0.0596], ["S", 0.0879, 0.4017, 0.9985], ["S", 0.0869, 0.4015, 0.12], ["W", 0.4212, 0.2365, 0.0594], ["S", 0.0885, 0.9027, 0.9978], ["S", 0.0885, 0.9011, 0.1192], ["W", 0.5878, 0.5682, 0.0585], ["S", 0.2545, 0.2354, 0.9987], ["S", 0.2543, 0.2346, 0.1204], ["W", 0.7552, 0.9023, 0.0589], ["S", 0.418, 0.5661, 0.9995], ["S", 0.4217, 0.568, 0.1199], ["W", 0.5881, 0.0695, 0.0596], ["S", 0.2551, 0.7342, 0.9983], ["S", 0.2541, 0.7355, 0.1197], ["W", 0.7546, 0.4026, 0.0589], ["S", 0.4215, 0.0696, 0.9993], ["S", 0.4195, 0.0687, 0.1197], ["W", 0.9219, 0.7358, 0.0583], ["S", 0.5878, 0.4015, 0.9981], ["S", 0.5885, 0.4033, 0.1197], ["W", 0.9213, 0.2348, 0.059], ["S", 0.5873, 0.9033, 0.9996], ["S", 0.589, 0.9024, 0.1197], ["Ga", 0.5388, 0.9055, 0.6496], ["Ga", 0.6633, 0.9829, 0.7479], ["O", 0.99, 0.9246, 0.4952], ["O", 0.1351, 0.0004, 0.3897], ["O", 0.7306, 0.0391, 0.3987], ["O", 0.3523, 0.0035, 0.3045], ["La", 0.6684, 0.7159, 0.8296], ["O", 0.3216, 0.0322, 0.7015], ["Ga", 0.3757, 0.8572, 0.7848], ["Ga", 0.0692, 0.6084, 0.352], ["La", 0.6328, 0.3614, 0.8127], ["O", 0.5663, 0.0442, 0.2268], ["O", 0.2535, 0.4541, 0.4814], ["Ga", 0.4202, 0.5681, 0.6132], ["O", 0.5681, 0.0911, 0.6383], ["O", 0.2273, 0.1709, 0.7942], ["O", 0.797, 0.276, 0.841], ["Ga", 0.9428, 0.3826, 0.7954], ["O", 0.7147, 0.8101, 0.5016], ["O", 0.2863, 0.4438, 0.7509], ["O", 0.2865, 0.8506, 0.8511], ["O", 0.491, 0.4625, 0.8349], ["O", 0.1865, 0.3566, 0.8625], ["O", 0.5669, 0.3528, 0.5079], ["O", 0.841, 0.4207, 0.7472], ["O", 0.1669, 0.1903, 0.6885], ["O", 0.4833, 0.4615, 0.6457], ["O", 0.5447, 0.6137, 0.4304], ["O", 0.9229, 0.8632, 0.2088], ["Ga", 0.1428, 0.5463, 0.6411], ["La", 0.885, 0.2037, 0.3352], ["O", 0.285, 0.1554, 0.4805], ["O", 0.2091, 0.7804, 0.7503], ["O", 0.5883, 0.7751, 0.6224], ["Ga", 0.3522, 0.8382, 0.3262], ["La", 0.6332, 0.716, 0.3503], ["La", 0.8196, 0.8373, 0.6871], ["Ga", 0.4902, 0.922, 0.5414], ["O", 0.7514, 0.5794, 0.6861], ["Ga", 0.1547, 0.9764, 0.4607], ["La", 0.8146, 0.1976, 0.6173], ["La", 0.0214, 0.7435, 0.8129], ["O", 0.6445, 0.3697, 0.4105], ["La", 0.8634, 0.0991, 0.4771], ["O", 0.1749, 0.8284, 0.4854], ["O", 0.4912, 0.2775, 0.2414], ["Ga", 0.3754, 0.0328, 0.6314], ["O", 0.002, 0.8457, 0.7308], ["O", 0.133, 0.5935, 0.4191], ["O", 0.0528, 0.6477, 0.663], ["O", 0.2489, 0.4032, 0.5949], ["O", 0.3848, 0.2626, 0.3447], ["O", 0.999, 0.2425, 0.5452], ["Ga", 0.31, 0.3603, 0.8137], ["Ga", 0.6564, 0.1018, 0.8574], ["O", 0.1582, 0.9178, 0.6247], ["O", 0.6282, 0.7712, 0.2241], ["Ga", 0.4289, 0.1737, 0.5238], ["O", 0.7691, 0.2568, 0.4735], ["O", 0.9331, 0.8758, 0.8519], ["O", 0.4702, 0.0443, 0.4988], ["La", 0.2599, 0.5883, 0.8734], ["O", 0.1219, 0.1021, 0.2841], ["O", 0.8209, 0.7321, 0.5895], ["O", 0.3788, 0.866, 0.6002], ["Ga", 0.7275, 0.41, 0.3461], ["O", 0.8351, 0.5852, 0.5024], ["Ga", 0.9442, 0.9752, 0.2626], ["O", 0.4876, 0.319, 0.7382], ["Ga", 0.1524, 0.4225, 0.5413], ["Ga", 0.4021, 0.6405, 0.7333], ["La", 0.4121, 0.3717, 0.4289], ["O", 0.4832, 0.848, 0.7184], ["O", 0.0138, 0.2586, 0.4114], ["O", 0.7385, 0.0219, 0.6836], ["La", 0.1406, 0.1511, 0.599], ["La", 0.0414, 0.7292, 0.5679], ["O", 0.779, 0.9308, 0.7782], ["Ga", 0.739, 0.4048, 0.4737], ["Ga", 0.5653, 0.4925, 0.7082], ["O", 0.8125, 0.4136, 0.6205], ["O", 0.9087, 0.4417, 0.3437], ["O", 0.899, 0.0015, 0.6101], ["O", 0.6557, 0.2188, 0.3236], ["O", 0.5251, 0.7367, 0.8981], ["O", 0.6809, 0.9955, 0.5521], ["O", 0.503, 0.5745, 0.5489], ["O", 0.5268, 0.8598, 0.3101], ["La", 0.5717, 0.1032, 0.4129], ["O", 0.7807, 0.5882, 0.8214], ["O", 0.6558, 0.514, 0.3193], ["O", 0.9903, 0.2544, 0.7699], ["O", 0.4167, 0.7697, 0.4934], ["O", 0.4365, 0.5326, 0.2804], ["Ga", 0.2406, 0.0844, 0.3281], ["Ga", 0.1478, 0.8456, 0.6953], ["O", 0.0739, 0.7665, 0.3341], ["La", 0.9846, 0.0912, 0.8347], ["Ga", 0.2701, 0.4994, 0.308], ["O", 0.5599, 0.0245, 0.795], ["O", 0.5803, 0.654, 0.7359], ["O", 0.7368, 0.0099, 0.8875], ["Ga", 0.5175, 0.6745, 0.492], ["O", 0.2953, 0.467, 0.3754], ["O", 0.3683, 0.8739, 0.3961], ["O", 0.0323, 0.3678, 0.6678], ["Ga", 0.9745, 0.8364, 0.364], ["Ga", 0.5156, 0.1466, 0.2731], ["O", 0.3774, 0.172, 0.5898], ["O", 0.3992, 0.7016, 0.8014], ["O", 0.8258, 0.0554, 0.26], ["Ga", 0.1561, 0.4356, 0.4222], ["Ga", 0.8687, 0.5033, 0.6843], ["O", 0.1209, 0.5601, 0.5698], ["Ga", 0.1198, 0.3167, 0.717], ["Ga", 0.8348, 0.7471, 0.4776], ["Ga", 0.4806, 0.3924, 0.289], ["O", 0.831, 0.7302, 0.4078], ["Ga", 0.7453, 0.8558, 0.5743], ["Ga", 0.3002, 0.1744, 0.7292], ["O", 0.862, 0.875, 0.3228], ["O", 0.3243, 0.6148, 0.6649], ["O", 0.521, 0.1428, 0.8808], ["Ga", 0.6379, 0.9279, 0.2519], ["Ga", 0.2731, 0.7604, 0.4506], ["O", 0.0613, 0.5439, 0.8308], ["O", 0.1093, 0.3447, 0.2842], ["O", 0.2294, 0.6465, 0.3117], ["La", 0.6564, 0.4889, 0.5881], ["H", 0.5427, 0.6854, 0.2341], ["H", 0.1312, 0.2684, 0.2786], ["H", 0.8226, 0.7966, 0.2085], ["H", 0.6141, 0.099, 0.1964], ["H", 0.3391, 0.9391, 0.8695], ["H", 0.5438, 0.708, 0.9309], ["H", 0.5156, 0.1537, 0.9175], ["H", 0.662, 0.915, 0.8979]]}, "definitions": "The barrier for holes is the channel's valence edge less the insulator's, and that for electrons is the insulator's conduction edge less the channel's. By our own rule, the glass's valence edge passes over one filled level for every 20 anions, which in oxides usually puts it 0.2 to 0.7 eV under the highest, and with nitrogen can put it further. Its conduction edge passes over up to as many empty levels that are spread over fewer than ten atoms.", "run_times": ["r²SCAN and HSE06 on the channel in our DFT code, 2 runs (3 to 12 atoms): 22 to 28 s each on 16 vCPUs (AMD EPYC, Intel Xeon).", "melt, quench and vibrations of the glass with PET-MAD, 6 runs (110 atoms): 2,266 to 2,457 s each on 4 vCPUs (AMD EPYC).", "r²SCAN relaxation of the glass in our DFT code, 6 runs (110 atoms): 172 to 294 s each on 16 vCPUs (AMD EPYC, Intel Xeon).", "levels of the glass in our DFT code, once with HSE06 and twice with dielectric-dependent PBE0, 6 runs (110 atoms): 344 to 837 s each on 16 vCPUs (AMD EPYC, Intel Xeon).", "melt and quench of the film with PET-MAD, 16 runs (137 atoms): 1,818 to 2,913 s each on 4 vCPUs (AMD EPYC).", "relaxation of the sheet on the film with PET-MAD and D3, 16 runs (173 atoms): 175 to 677 s each on 4 vCPUs (AMD EPYC, Intel Xeon).", "r²SCAN+rVV10 relaxation of the stack in our DFT code, 16 runs (173 atoms): 71 to 348 s each on 16 vCPUs (AMD EPYC, Intel Xeon)."]}